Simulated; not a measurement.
{"formula": "Sm2Mo4O15", "space_group": "P-1", "property": "effective masses", "method": {"name": "r²SCAN without spin–orbit coupling or phonons, as the bare bands' conductivity masses, averaged over each edge's carriers at 300 K", "program": "Our DFT code and BoltzTraP2 26.3.1"}, "notes": ["A carrier's mass is the harmonic mean over directions.", "The distance to the next band is the least at one k-point, among the states within 0.1 eV of the edge.", "A density-of-states mass gives the effective density of states at 300 K, and can lie under the conductivity mass where a band isn't parabolic.", "Real 4f levels, which are left out, can lie within the gap, and then take the place of a band edge.", "Values are capped at 50 mₑ. A heavier mass is only rough, and the interpolation's noise can make it far too light.", "Coordinates of k are in the reciprocal axes of the conventional cell.", "The remaining notes are on the crystal's structure and ground state.", "Sm is calculated as trivalent, with its 4f electrons held in the core, so their moment and levels are left out. Its PAW file is pslibrary's, regenerated with an added f projector that was set by agreement with VASP.", "Sm's empty 4f level may really lie below the conduction band, and narrow the gap.", "The gap in r²SCAN is usually too narrow, unless a real 4f level lies inside it."], "caution": "Some of these results are doubtful; see the notes after them.", "structure": {"cell": {"a": 9.405, "b": 10.972, "c": 11.519, "alpha": 104.34, "beta": 109.47, "gamma": 108.92}, "sites": [["Sm", "2i", 0.2152, 0.5566, 0.5902], ["Sm", "2i", 0.2346, 0.7228, 0.1749], ["Sm", "2i", 0.3351, 0.1593, 0.7985], ["Mo", "2i", 0.0662, 0.3682, 0.2031], ["Mo", "2i", 0.0853, 0.8109, 0.447], ["Mo", "2i", 0.0895, 0.0328, 0.1818], ["Mo", "2i", 0.267, 0.4818, 0.9202], ["Mo", "2i", 0.4156, 0.2766, 0.5188], ["Mo", "2i", 0.4739, 0.0655, 0.1327], ["O", "1a", 0, 0, 0], ["O", "2i", 0.0296, 0.4339, 0.3419], ["O", "2i", 0.0343, 0.6596, 0.4878], ["O", "2i", 0.055, 0.4215, 0.8888], ["O", "2i", 0.0923, 0.0035, 0.8005], ["O", "2i", 0.1029, 0.1999, 0.6667], ["O", "2i", 0.1095, 0.8799, 0.1673], ["O", "2i", 0.119, 0.7126, 0.948], ["O", "2i", 0.1477, 0.245, 0.225], ["O", "2i", 0.1876, 0.9643, 0.5929], ["O", "2i", 0.2187, 0.509, 0.1998], ["O", "2i", 0.2259, 0.8078, 0.378], ["O", "2i", 0.2468, 0.1187, 0.3804], ["O", "2i", 0.2893, 0.5154, 0.784], ["O", "2i", 0.326, 0.1115, 0.1662], ["O", "2i", 0.3344, 0.3547, 0.9466], ["O", "2i", 0.3349, 0.7872, 0.7547], ["O", "2i", 0.3415, 0.4023, 0.548], ["O", "2i", 0.3844, 0.6437, 0.066], ["O", "2i", 0.4111, 0.0565, 0.9596], ["O", "2i", 0.4167, 0.6645, 0.5205], ["O", "2i", 0.452, 0.9261, 0.1944], ["O", "2i", 0.4744, 0.234, 0.6612]], "relaxed_in": "r²SCAN", "starting_structure": "a measured one from the Crystallography Open Database"}, "values": {"electron_mass_mₑ": 22, "electron_masses_by_direction_mₑ": {"at 8° from c": 12, "at 17° from the normal to the bc plane": 23, "at 12° from the normal to the ac plane": "over 50"}, "electron_density_of_states_mass_mₑ": 8.3, "effective_density_of_conduction_states_at_300_K_per_cm3": 6e+20, "conduction_bottom_at": "zone-boundary point k = (0.5, −0.5, 0)", "distance_to_the_next_conduction_band_eV": 0.28, "hole_mass_mₑ": 30, "hole_masses_by_direction_mₑ": {"at 17° from [10−1]": 16, "at 7° from [101]": 46, "at 15° from the normal to the ac plane": "over 50"}, "hole_density_of_states_mass_mₑ": 13, "effective_density_of_valence_states_at_300_K_per_cm3": 1.1e+21, "valence_top_at": "zone-boundary point k = (0.5, 0, −0.5)", "distance_to_the_next_valence_band_eV": 0.0}, "ground_state": {"method": "r²SCAN", "program": "our DFT code", "energy_above_hull_meV_per_atom": 0, "magnetic_order_without_4f_moments": "none"}, "notes_on_the_results": {"notes": ["Electrons, whose edge lies at the zone-boundary point k = (0.5, −0.5, 0): 12.2 mₑ at 8° from c, 22.7 at 17° from the normal to the bc plane and 92 at 12° from the normal to the ac plane, with a harmonic mean of 21.9. Their density-of-states mass, with all bands and valleys, is 8.32 mₑ. At the edge's own wavevector, the next band lies 0.35 eV higher. Among the states within 0.1 eV of the edge, that vertical distance falls to about 0.28 eV.", "Holes, whose edge lies at the zone-boundary point k = (0.5, 0, −0.5): 15.7 mₑ at 17° from [10−1], 45.7 at 7° from [101] and 72 at 15° from the normal to the ac plane, with a harmonic mean of 30.2. Their density-of-states mass, with all bands and valleys, is 12.6 mₑ. At the edge's own wavevector, the next band lies 0.06 eV lower. Among the states within 0.1 eV of the edge, that vertical distance falls to zero.", "The interpolation failed our checks on a uniform k-mesh of 64 points, so these masses are from one of 175, with any finer points near the band edges."], "on_the_method": {"known_error": "We have no test on bands as narrow as its electrons' and holes', whose masses depend strongly on the functional, and whose real carriers often hop as small polarons."}}, "run_times": {"this_property": ["Our DFT code, r²SCAN single point with band energies, 10 runs (63 atoms, 12 k-points): from 40 s (bands at 36 k-points) to 4.6 min (bands at 305 k-points) on 16 vCPUs (AMD EPYC), summing to 28 min.", "BoltzTraP2, band interpolation and Boltzmann transport, 2 runs (63 atoms, 17 bands): 6 s (97 irreducible k-points) and 19 s (719 irreducible k-points) on 4 vCPUs (AMD EPYC).", "Together these used 7.5 vCPU-hours."]}}